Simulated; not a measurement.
{"formula": "Nd3NiGaS7", "space_group": "P6_3", "property": "electric field gradients and quadrupole couplings", "method": {"name": "r²SCAN", "program": "our DFT code", "known_error": "In our tests on 74 crystals, none a known magnet or with a U, 83 quadrupole couplings lay typically 10% from the measured ones, but small ones can be far off, and in four salts with nearly degenerate d orbitals Fe's Mössbauer splittings were mostly 1.6 to 3 times too large."}, "notes": ["The gradients are for atoms at rest. Vzz is the tensor's principal value of largest size. A coupling is the size of eQVzz/h, for the isotope's tabulated quadrupole moment Q (Stone, IAEA, INDC(NDS)-0833, 2021). A site's number counts its element's sites in the structure's order.", "The gradient at Ni is less sure than the known error says. In our repeats of gradients over 0.3 × 10²¹ V/m² that passed our other checks, our DFT code's and VASP's sizes differed by over a quarter at 17 of 48 sites of Ni and 12 of 44 of Ir, against 4% of all others.", "The gradients are those of the magnetic state, whose order, uneven filling of the orbitals or slight distortion can give a site a gradient or an asymmetry that the structure's symmetry forbids. Where it makes a site's atoms differ, the largest is given. An NQR line leaves out the hyperfine field of that order, which would split it.", "Any hyperfine field from the 4f moments of Nd is left out.", "The remaining notes are on the crystal's structure and ground state.", "Nd is calculated as trivalent, with its 4f electrons held in the core, so their moment and levels are left out. Its PAW file is pslibrary's, regenerated with an added f projector that was set by agreement with VASP.", "r²SCAN can choose the wrong magnetic order, or give one to a crystal that really has none."], "caution": "The crystal's structure or ground state is in some doubt; see the notes after the results.", "structure": {"cell": {"a": 9.881, "c": 6.208}, "sites": [["Nd", "6c", 0.1554, 0.3757, 0], ["Ni", "2a", 0, 0, 0.3222], ["Ga", "2b", "1/3", "2/3", 0.4235], ["S", "2b", "1/3", "2/3", 0.7846], ["S", "6c", 0.0915, 0.5686, 0.2765], ["S", "6c", 0.0962, 0.2265, 0.5836]], "relaxed_in": "r²SCAN", "starting_structure": "a calculated one from the Materials Project"}, "values": {"sites": {"Nd": {"Vzz_1e21_V_per_m2": null}, "Ni": {"Vzz_1e21_V_per_m2": 1.06, "asymmetry": 0.0, "isotope": "61Ni", "quadrupole_coupling_size_MHz": 4.16, "highest_NQR_line_MHz": 2.08}, "Ga": {"Vzz_1e21_V_per_m2": -0.24, "asymmetry": 0.0, "Vzz_axis": "along c (towards a neighbouring S)", "isotope": "69Ga", "quadrupole_coupling_size_MHz": 1.01, "highest_NQR_line_MHz": 0.504}, "S1": {"Vzz_1e21_V_per_m2": 7.78, "asymmetry": 0.0, "isotope": "33S", "quadrupole_coupling_size_MHz": 13.1, "highest_NQR_line_MHz": 6.53}, "S2": {"Vzz_1e21_V_per_m2": 6.54, "asymmetry": 0.12, "isotope": "33S", "quadrupole_coupling_size_MHz": 11.0, "highest_NQR_line_MHz": 5.5}, "S3": {"Vzz_1e21_V_per_m2": -4.08, "asymmetry": 0.14, "isotope": "33S", "quadrupole_coupling_size_MHz": 6.84, "highest_NQR_line_MHz": 3.43}}}, "ground_state": {"method": "r²SCAN", "program": "our DFT code", "energy_above_hull_meV_per_atom": 0, "magnetic_order_without_4f_moments": "antiferromagnetic"}, "notes_on_the_results": {"notes": ["In 10²¹ V/m², Vzz comes out as −10.7 (asymmetry 0.55) at Nd. That isn't given as a value, since the 4f electrons are frozen as a round shell, which leaves out their own gradient.", "By Löwdin's projections, Ga's p orbital along the axis of Vzz holds 0.59 electrons, and the two across it 0.58 each on average. These counts move charge from anions to cations, so they compare only between sites with like neighbours, and to about 0.03 electron. In our tests an imbalance of under 0.2 electron followed the gradient poorly.", "The remaining notes are on the crystal's structure and ground state.", "Without a U, the gap in r²SCAN of a compound with moments on an open d shell can be several times too narrow."]}, "run_times": {"this_property": ["Our DFT code, r²SCAN single point with electric field gradients (24 atoms, 96 k-points, spin-polarised): 48 s on 16 vCPUs (AMD EPYC).", "Our DFT code, r²SCAN single point (24 atoms, 96 k-points, spin-polarised): 58 s on 16 vCPUs (AMD EPYC).", "Together these used 28 vCPU-minutes."]}}